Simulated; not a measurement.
{"formula": "Cs2HgPuBr6", "space_group": "Pmmn", "property": "orbital make-up of the electronic states", "method": {"name": "r²SCAN+U (U = 1 eV on Pu), with Löwdin's projections of the states", "program": "dft", "known_error": "We haven't tested it with a U on an f shell, and without a U another choice of orbitals often changes a share by 10 to 60% of itself, and typically moves a centre by 0.1 eV, or by 0.3 for an early metal's d and 0.7 for a metal's p."}, "notes": ["The DFT code projects the states on free atoms' orbitals, made orthogonal by Löwdin's method, and our own script averages over energy, so counts and shares are approximate.", "A shell's centre is the mean energy of the middle 80% of its filled states, over all its element's atoms, and its marks are the means around their 10% and 90% points. Its count includes its share of the bonds, so a formally empty shell has one too.", "Energies are from the valence-band top, and states are counted down to −12 eV, or −17 for Cs 5p, Hg 5d, Pu 6d and Br 4p. A shell may have gaps between its marks, so its centre is a mean and needn't be a level. Weight in a distant band can pull a mark far out, and the centre too.", "The U lowers the filled states of the shell that it acts on and raises the empty ones, so these figures depend on its size.", "In reality the 5f states of Pu are much changed by spin–orbit coupling and by correlation, which are left out, so their figures are only a rough guide.", "The shares of the highest filled and the lowest empty state are means over any states that are degenerate with them. Those within 0.3 eV can differ, since a flatter band nearby can outweigh that state.", "The empty d shell of Cs isn't projected on, so the other atoms' shares take in part of that weight.", "The d shell of Pu is wide enough to take in part of the neighbours' states, so its weight in the filled states can be too high.", "These states are calculated without spin–orbit coupling, which would split Br 4p, Cs 5p and Hg 5d.", "The remaining notes are on the crystal's structure and ground state.", "r²SCAN+U can choose the wrong magnetic order, or give one to a crystal that really has none."], "caution": "Some of these results are doubtful; see the notes after them.", "values": {"filled_shells": {"Cs 5p": {"electrons_per_atom": 6.0, "centre_eV": -7.64, "lower_mark_eV": -7.7, "upper_mark_eV": -7.6}, "Hg 5d": {"electrons_per_atom": 10.0, "centre_eV": -4.15, "lower_mark_eV": -4.2, "upper_mark_eV": -4.1}, "Pu 6d": {"electrons_per_atom": 2.3, "centre_eV": null, "lower_mark_eV": null, "upper_mark_eV": -2.2}, "Pu 5f": {"electrons_per_atom": 4.9, "centre_eV": -2.23, "lower_mark_eV": -2.8, "upper_mark_eV": -0.9}, "Br 4p": {"electrons_per_atom": 5.4, "centre_eV": -1.92, "lower_mark_eV": -2.9, "upper_mark_eV": -1.1}}, "shares_within_0.3_eV_of_the_valence_band_top_percent": {"Br 4p": 19, "Pu 5f": 10, "Pu 6d": 2, "the rest": 68}, "shares_within_0.3_eV_of_the_conduction_band_bottom_percent": {"Pu 5f": 80, "Br 4p": 16, "the rest": 3}, "shares_of_the_highest_filled_state_percent": {"Br 4p": 21, "Pu 5f": 17, "Pu 6d": 1, "the rest": 62}, "shares_of_the_lowest_empty_state_percent": {"Pu 5f": 92, "Br 4p": 7, "the rest": 1}}, "structure": {"origin_choice": 2, "cell": {"a": 7.917, "b": 11.912, "c": 9.968}, "sites": [["Cs", "4e", 0.25, 0.0231, 0.1853], ["Hg", "2a", 0.25, 0.25, 0.6679], ["Pu", "2b", 0.25, 0.75, 0.8196], ["Br", "4e", 0.25, 0.5166, 0.821], ["Br", "4f", 0.0065, 0.25, 0.3675], ["Br", "4f", 0.5026, 0.25, 0.9824]], "relaxed_in": "r²SCAN+U (U = 1 eV on Pu)", "starting_structure": "a calculated one from the Alexandria database"}, "ground_state": {"method": "r²SCAN+U", "program": "dft", "energy_above_hull_meV_per_atom": 129, "magnetic_order": "antiferromagnetic"}, "notes_on_the_results": {"notes": ["Part of Pu 6d lies far down, among the s bands, which pull its lower mark down to −14.2 eV, and can pull its centre too, which comes out at −4.70 eV, so neither is given as a value.", "The highest energy at which Cs 5p holds most of the states is −7.57 eV, and the next band begins 3.35 eV above that.", "The rest of the states lies in shells that aren't named, such as most elements' outer s, or in no orbital, as between the atoms. At the valence-band top it is so large that the named shells are a poor description. Most metals' empty p shells aren't projected on, so their neighbours' counts and shares take in part of that weight.", "The remaining notes are on the crystal's structure and ground state.", "The ground state's moments on plutonium are the spins alone, without the orbital moments that spin–orbit coupling brings. The real moments on plutonium, and their order, may be quite different, or they may vanish.", "The electrons with a U may settle in several states, and this is the lowest that a search found in this cell.", "The ground state's band edges weren't searched for again with spin–orbit coupling, so its gap with that may be too wide."]}, "run_times": {"this_property": ["r²SCAN+U single point with density of states (40 atoms, 36 k-points, 105-point k-mesh for the density of states, spin-polarised): 3.3 min on 16 vCPUs (AMD EPYC)."]}}